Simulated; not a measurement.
{"formula": "ScIrZn", "space_group": "Cmcm", "property": "plasma frequency and Fermi velocity", "method": {"name": "r²SCAN", "program": "The DFT code and BoltzTraP2 26.3.1", "known_error": "In our tests on 28 metals, its plasma frequencies missed the measured ones by 13% in the median and were mostly too high, most of all in the magnets Fe and FeSn, at 1.7 and 2.6 times the measured."}, "notes": ["BoltzTraP2 interpolated the bands from 2423 irreducible k-points. The sums over the Fermi surface are at 300 K, without spin–orbit coupling. The plasma frequency is Drude's, unscreened. All electrons are taken to have one mean free path λ, which isn't calculated. Correlations that make electrons heavier are left out."], "structure": {"cell": {"a": 4.128, "b": 9.208, "c": 5.277}, "sites": [["Sc", "4c", 0, 0.2857, 0.25], ["Ir", "4c", 0, 0.59, 0.25], ["Zn", "4a", 0, 0, 0]], "relaxed_in": "r²SCAN", "starting_structure": "a calculated one, made by putting other elements into a structure from the Materials Project or the Crystallography Open Database and relaxing it with the learned potential PET-OMat"}, "values": {"plasma_frequency_eV": 4.18, "rms_fermi_velocity_1e5_m_per_s": 4.57, "resistivity_times_mean_free_path_1e-16_ohm_m2": 15.1, "lowest_plasma_frequency_eV": 3.28, "highest_plasma_frequency_eV": 5.02, "resistivity_times_mean_free_path_along_best_axis_1e-16_ohm_m2": 12.2, "resistivity_times_mean_free_path_along_worst_axis_1e-16_ohm_m2": 21.5}, "ground_state": {"method": "r²SCAN", "program": "dft", "energy_above_hull_meV_per_atom": 64, "magnetic_order": "none"}, "notes_on_the_results": {"notes": ["The plasma frequency is 5.02 eV along a, 4.07 along c and 3.28 along b, with a root mean square of 4.18. On their own k-mesh, these sums have 0.54 states per eV and atom at the Fermi level.", "The resistivity times λ is 12.2 × 10⁻¹⁶ Ω m² along a, 14.2 along c and 21.5 along b, with a harmonic mean of 15.1."]}, "run_times": {"this_property": ["r²SCAN single point with band energies (6 atoms, 480 k-points, bands at 136 k-points): 17 s on 4 vCPUs (AMD EPYC).", "r²SCAN single point with band energies, 6 runs (6 atoms, 480 k-points): from 9 s (bands at 345 k-points) to 21 s (bands at 2,423 k-points) on 16 vCPUs (AMD EPYC), summing to 77 s.", "BoltzTraP2, band interpolation and Boltzmann transport, 4 runs (6 atoms, 4 bands): from 5 s (136 irreducible k-points) to 39 s (2,423 irreducible k-points) on 4 vCPUs (AMD EPYC), summing to 57 s.", "Together these used 25 vCPU-minutes."]}}